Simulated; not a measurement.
{"formula": "In2SiSeS2", "space_group": "P-1", "property": "electric field gradients and quadrupole couplings", "method": {"name": "r²SCAN+rVV10", "program": "dft", "known_error": "In our tests on 74 crystals, 83 quadrupole couplings of various elements lay typically 10% from the measured ones, and within 25% four times in five, though small ones can be far off."}, "notes": ["The gradients are for atoms at rest. Vzz is the tensor's principal value of largest size. A coupling is the size of eQVzz/h, for the isotope's tabulated quadrupole moment Q (Stone, IAEA, INDC(NDS)-0833, 2021). A site's number counts its element's sites in the structure's order.", "Spin–orbit coupling is left out, which can move the gradients at and beside In. In our tests it moved some heavy elements' by next to nothing, and Bi's in Bi₂Se₃ by over half.", "The remaining notes are on the crystal's structure and ground state.", "The gap in r²SCAN+rVV10 is typically 20 to 30% too narrow, by our tests."], "caution": "Some of these results are doubtful; see the notes after them.", "structure": {"cell": {"a": 6.385, "b": 6.67, "c": 8.23, "alpha": 113.75, "beta": 93.2, "gamma": 102.16}, "sites": [["In", "2i", 0.0146, 0.3762, 0.1477], ["In", "2i", 0.2778, 0.2454, 0.6003], ["Si", "2i", 0.4501, 0.0745, 0.1806], ["Se", "2i", 0.3097, 0.7523, 0.566], ["S", "2i", 0.1277, 0.0224, 0.2253], ["S", "2i", 0.5015, 0.7538, 0.995]], "relaxed_in": "r²SCAN+rVV10", "starting_structure": "a calculated one from the Open Quantum Materials Database"}, "values": {"sites": {"In1": {"Vzz_1e21_V_per_m2": -7.59, "asymmetry": 0.63, "Vzz_axis": "towards a neighbouring S", "isotope": "115In", "quadrupole_coupling_size_MHz": 142, "highest_NQR_line_MHz": 22.8}, "In2": {"Vzz_1e21_V_per_m2": -6.89, "asymmetry": 0.23, "Vzz_axis": "at 38° to its shortest bond (to S)", "isotope": "115In", "quadrupole_coupling_size_MHz": 129, "highest_NQR_line_MHz": 21.3}, "Si": {"Vzz_1e21_V_per_m2": -2.14, "asymmetry": 0.99}, "Se": {"Vzz_1e21_V_per_m2": 21.5, "asymmetry": 0.17}, "S1": {"Vzz_1e21_V_per_m2": 7.36, "asymmetry": 0.33, "isotope": "33S", "quadrupole_coupling_size_MHz": 12.3, "highest_NQR_line_MHz": 6.29}, "S2": {"Vzz_1e21_V_per_m2": -9.71, "asymmetry": 0.72, "isotope": "33S", "quadrupole_coupling_size_MHz": 16.3, "highest_NQR_line_MHz": 8.82}}}, "ground_state": {"method": "r²SCAN+rVV10", "program": "dft", "energy_above_hull_meV_per_atom": 107, "magnetic_order": "none"}, "notes_on_the_results": {"notes": ["By Löwdin's projections, In1's p orbital along the axis of Vzz holds 0.42 electrons, and the two across it 0.32 each on average; In2's p orbital along the axis of Vzz holds 0.42 electrons, and the two across it 0.33 each on average. These counts move charge from anions to cations, so they compare only between sites with like neighbours, and to about 0.03 electron. In our tests an imbalance of under 0.2 electron followed the gradient poorly.", "Where the asymmetry is near 1, Vzz's sign and axis say little."]}, "run_times": {"this_property": ["r²SCAN+rVV10 single point with electric field gradients (12 atoms, 144 k-points): 12 s on 16 vCPUs (AMD EPYC).", "r²SCAN+rVV10 single point (12 atoms, 144 k-points): 19 s on 16 vCPUs (AMD EPYC).", "Together these used 8.3 vCPU-minutes."]}}